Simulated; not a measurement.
{"formula": "Y6SnAs2S3", "space_group": "C2/m", "property": "orbital make-up of the electronic states", "method": {"name": "r²SCAN, with Löwdin's projections of the states", "program": "our DFT code", "known_error": "In our tests on 61 crystals, our DFT code and VASP agreed within 0.05 eV on a centre and 1 point on a share nine times in ten, but another choice of orbitals often changes a share by 10 to 60% of itself, and typically moves a centre by 0.1 eV, or by 0.3 for an early metal's d and 0.7 for a metal's p."}, "notes": ["Our DFT code projects the states on free atoms' orbitals, made orthogonal by Löwdin's method, and our own script averages over energy, so counts and shares are approximate.", "A shell's centre is the mean energy of the middle 80% of its filled states, over all its element's atoms, and its marks are the means around their 10% and 90% points. Its count includes its share of the bonds, so a formally empty shell has one too.", "Energies are from the Fermi level, and states are counted down to −17 eV. A shell may have gaps between its marks, so its centre is a mean and needn't be a level. Weight in a distant band can pull a mark far out, and the centre too.", "Densities of states are of both spins, and are converged to about 5%, except beside narrow peaks and in dips. Those at the Fermi level are averaged over about 0.1 eV, so beside a steep edge they take in its tail.", "The rest of the states lies in shells that aren't named, such as most elements' outer s, or in no orbital, as between the atoms. Most metals' empty p shells aren't projected on, so their neighbours' counts and shares take in part of that weight.", "The d shell of Y is wide enough to take in part of the neighbours' states, so its weight in the filled states and at the Fermi level can be too high.", "These states are calculated without spin–orbit coupling, which would split Sn 5p."], "structure": {"cell": {"a": 17.739, "b": 4.071, "c": 8.148, "beta": 102.83}, "sites": [["Y", "4i", 0.168, 0, 0.5826], ["Y", "4i", 0.1706, 0, 0.0873], ["Y", "4i", 0.5002, 0, 0.2625], ["Sn", "2a", 0, 0, 0], ["As", "4i", 0.3325, 0, 0.6648], ["S", "2c", 0, 0, 0.5], ["S", "4i", 0.3327, 0, 0.1682]], "relaxed_in": "r²SCAN", "starting_structure": "a calculated one from the Alexandria database"}, "values": {"filled_shells": {"Y 4d": {"electrons_per_atom": 2.0, "centre_eV": null, "lower_mark_eV": null, "upper_mark_eV": -0.6}, "Sn 5s": {"electrons_per_atom": 1.3, "centre_eV": -7.54, "lower_mark_eV": -8.0, "upper_mark_eV": -5.8}, "Sn 5p": {"electrons_per_atom": 3.2, "centre_eV": -1.82, "lower_mark_eV": -3.8, "upper_mark_eV": -0.9}, "As 4s": {"electrons_per_atom": 1.5, "centre_eV": -11.33, "lower_mark_eV": -11.6, "upper_mark_eV": -10.9}, "As 4p": {"electrons_per_atom": 4.0, "centre_eV": -3.21, "lower_mark_eV": -4.4, "upper_mark_eV": -2.3}, "S 3p": {"electrons_per_atom": 4.7, "centre_eV": -5.15, "lower_mark_eV": -5.9, "upper_mark_eV": -4.0}}, "states_at_the_fermi_level_per_eV_per_atom": 0.31, "mean_states_per_eV_per_atom_in_ranges_from_the_fermi_level": {"−1.5 to 0 eV": 0.25, "−0.3 to 0 eV": 0.25, "0 to 0.3 eV": 0.33, "0 to 1.5 eV": 0.48}, "shares_at_the_fermi_level_percent": {"Y 4d": 76, "Sn 5p": 9, "S 3p": 5, "As 4p": 4, "the rest": 6}, "states_at_the_fermi_level_per_eV_per_atom_of_its_element": {"Y 4d": 0.47, "Sn 5s": 0.003, "Sn 5p": 0.34, "As 4s": 0.003, "As 4p": 0.074, "S 3p": 0.064}}, "ground_state": {"method": "r²SCAN", "program": "our DFT code", "energy_above_hull_meV_per_atom": 44, "magnetic_order": "none"}, "notes_on_the_results": {"notes": ["Part of Y 4d lies far down, among the s bands, which pull its lower mark down to −9.5 eV, and can pull its centre too, which comes out at −3.48 eV, so neither is given as a value.", "Within 1.5 eV of the Fermi level the density of states, per eV and atom and averaged over about 0.1 eV, is highest (0.72) at the upper end of that range. Within 1.5 eV of the Fermi level it is lowest (0.15) at −0.80 eV."]}, "run_times": {"this_property": ["Our DFT code, r²SCAN single point with density of states (12 atoms, 405 k-points, 2,601-point k-mesh for the density of states): 1.7 min on 16 vCPUs (AMD EPYC)."]}}